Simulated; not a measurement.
{"formula": "FePt9Zn2", "space_group": "P4/mmm", "property": "orbital make-up of the electronic states", "method": {"name": "r²SCAN, with Löwdin's projections of the states", "program": "our DFT code", "known_error": "In our tests on 61 crystals, our DFT code and VASP agreed within 0.05 eV on a centre and 1 point on a share nine times in ten, but another choice of orbitals often changes a share by 10 to 60% of itself, and typically moves a centre by 0.1 eV, or by 0.3 for an early metal's d and 0.7 for a metal's p."}, "notes": ["Our DFT code projects the states on free atoms' orbitals, made orthogonal by Löwdin's method, and our own script averages over energy, so counts and shares are approximate.", "A shell's centre is the mean energy of the middle 80% of its filled states, over all its element's atoms, and its marks are the means around their 10% and 90% points. Its count includes its share of the bonds, so a formally empty shell has one too.", "In our tests against measurement (in arXiv:1505.05245 and arXiv:2007.11150), r²SCAN put the d states of Zn and Cd 1.6 to 3.2 eV too high.", "Energies are from the Fermi level, and states are counted down to −12 eV, or −17 for Zn 3d. A shell may have gaps between its marks, so its centre is a mean and needn't be a level. Weight in a distant band can pull a mark far out, and the centre too.", "Densities of states are of both spins, and are converged to about 5%, except beside narrow peaks and in dips. Those at the Fermi level are averaged over about 0.1 eV, so beside a steep edge they take in its tail.", "The rest of the states lies in shells that aren't named, such as most elements' outer s, or in no orbital, as between the atoms. Most metals' empty p shells aren't projected on, so their neighbours' counts and shares take in part of that weight.", "These states are calculated without spin–orbit coupling, which would split Pt 5d.", "The remaining notes are on the crystal's structure and ground state.", "r²SCAN can give a metal moments that are too large, or that the real one lacks, and can choose the wrong order."], "caution": "The crystal's structure or ground state is in some doubt; see the notes after the results.", "structure": {"cell": {"a": 3.895, "c": 11.642}, "sites": [["Fe", "1a", 0, 0, 0], ["Pt", "1c", 0.5, 0.5, 0], ["Pt", "2e", 0, 0.5, 0.5], ["Pt", "2h", 0.5, 0.5, 0.3325], ["Pt", "4i", 0, 0.5, 0.1642], ["Zn", "2g", 0, 0, 0.3343]], "relaxed_in": "r²SCAN", "starting_structure": "a calculated one from the Alexandria database"}, "values": {"filled_shells": {"Fe 3d": {"electrons_per_atom": 6.4, "centre_eV": -4.12, "lower_mark_eV": -6.1, "upper_mark_eV": -1.3}, "Pt 5d": {"electrons_per_atom": 9.0, "centre_eV": -3.48, "lower_mark_eV": -6.2, "upper_mark_eV": -1.1}, "Zn 3d": {"electrons_per_atom": 10.0, "centre_eV": -7.15, "lower_mark_eV": -7.5, "upper_mark_eV": -5.8}}, "states_at_the_fermi_level_per_eV_per_atom": 0.78, "mean_states_per_eV_per_atom_in_ranges_from_the_fermi_level": {"−1.5 to 0 eV": 0.88, "−0.3 to 0 eV": 0.7, "0 to 0.3 eV": 0.77, "0 to 1.5 eV": 0.55}, "shares_at_the_fermi_level_percent": {"Pt 5d": 77, "Fe 3d": 4, "the rest": 18}, "states_at_the_fermi_level_per_eV_per_atom_of_its_element": {"Fe 3d": 0.41, "Pt 5d": 0.8, "Zn 3d": 0.016}}, "ground_state": {"method": "r²SCAN", "program": "our DFT code", "energy_above_hull_meV_per_atom": 0, "magnetic_order": "antiferromagnetic", "kind_of_order_is_decided_in_this_method": false}, "notes_on_the_results": {"notes": ["Within 1.5 eV of the Fermi level the density of states, per eV and atom and averaged over about 0.1 eV, is highest (1.45) at the lower end of that range. Within 1.5 eV of the Fermi level it is lowest (0.20) at the upper end of that range.", "The remaining notes are on the crystal's structure and ground state.", "The magnetic order is undecided, since the lowest states are too close to rank with confidence."]}, "run_times": {"this_property": ["Our DFT code, r²SCAN single point with density of states (24 atoms, 243 k-points, 867-point k-mesh for the density of states, spin-polarised): 77 s on 16 vCPUs (AMD EPYC)."]}}